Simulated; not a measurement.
{"formula": "Rb3MnH5", "space_group": "I4/mcm", "property": "lattice thermal conductivity", "of": {"temperature_K": 300}, "method": {"name": "the phonons' Boltzmann equation with three-phonon, four-phonon and isotope scattering but none by spins, and wave-like tunnelling between branches, on forces from r²SCAN", "program": "The DFT code, phono3py 4.13 and FourPhonon 1.3, with our own scripts for the force constants", "known_error": "In our tests near 300 K, some in PBEsol, crystals that were too anharmonic for this method or had imaginary modes came out at 0.3 to 4 times the measured value."}, "notes": ["The crystal is taken as perfectly ordered, and any mixing of its elements on one kind of site, as in a solid solution, would usually lower the conductivity, and greatly if their masses differ widely.", "The forces are those of the antiferromagnetic state that was calculated, at 0 K. Heat that the spins carry is left out, and so is their scattering of phonons. That scattering would lower the lattice's part, above all where the spins are disordered. In our test at 300 K, MnF₂, MnO and MnTe, and NiO and Fe₂O₃ with a U, came out at 0.7 to 1.4 times their measured conductivities, but Cr₂O₃ at 3.4 times.", "An element's sites are numbered in the order in which the structure lists them.", "Wavevectors q are in the reciprocal axes of the conventional cell.", "The remaining notes are on the crystal's structure and ground state.", "r²SCAN can choose the wrong magnetic order, or give one to a crystal that really has none."], "caution": "Some of these results are doubtful; see the notes after them.", "structure": {"cell": {"a": 7.91, "c": 12.045}, "sites": [["Rb", "4a", 0, 0, 0.25], ["Rb", "8h", 0.1814, 0.6814, 0], ["Mn", "4b", 0, 0.5, 0.25], ["H", "4c", 0, 0, 0], ["H", "16l", 0.125, 0.625, 0.3393]], "relaxed_in": "r²SCAN", "starting_structure": "a calculated one from the Materials Project"}, "values": {"conductivity_W_per_m_K": null}, "ground_state": {"method": "r²SCAN", "program": "dft", "energy_above_hull_meV_per_atom": 0, "magnetic_order": "antiferromagnetic"}, "notes_on_the_results": {"notes": ["The conductivity isn't settled, since in displacements as large as thermal motion's at 300 K the cubic forces are 31.2% of the harmonic ones, and we trust force constants of the lattice at rest only up to 30%. The fitted force constants give no imaginary phonon.", "Its phonons' widths are on average 23.6% of their frequencies, counting none as over 100%, where we trust this perturbation theory only up to 8%. Without four-phonon scattering, whose calculated rates are unsure once they are so high, the mean width would be 11.0%. The solution itself came to 0.74 W/(m K), as a mean over directions. That and the figures below may be far off, and count as no values. In our tests, crystals that were too anharmonic mostly came out at 0.4 to 0.9 times their measured conductivities, but CuI at 4 times. The force constants were fitted to the forces in 66 randomly displaced supercells, with Born charges found by perturbation theory with PBEsol+U, on the crystal as relaxed in that, with a U of 3.9 eV on Mn.", "By direction, the solution came to 0.70 W/(m K) in the plane of a and b, and 0.82 along c.", "The heat capacity is 1.41 MJ/(m³ K). In displacements as large as classical thermal motion's, the cubic forces are 31% of the harmonic ones. The strongest bonds set that figure, which says little of a loosely held atom. Over all the modes, most of which carry little heat, the phonons' widths are on average 23.6% of their frequencies, and would be 11.0% without four-phonon scattering. Four-phonon collisions make 23% of the scattering of those that carry the heat.", "Half of the heat is carried by phonons below 32 cm⁻¹, and nine tenths below 78, in a spectrum that reaches 1412 and whose widest gap runs from 716 to 1348. Half is carried by free paths of over 6.4 nm, in modes that hold 1.3% of the heat capacity. Half is carried by phonons that are faster than 1.7 km/s, and half by those that live longer than 4.5 ps. These medians follow whichever modes still carry the heat, so more scattering can raise them.", "By frequency, in steps of 20 cm⁻¹ from zero, the shares of the heat are 28, 35, 9, 19, 3 and 1%, with 4% above 120. By branch, counted from the lowest at each wavevector, the first 6 carry 24, 22, 19, 1, 3 and 0%, and the other 48 together 30%.", "These are the 8 modes with the largest shares of the heat on this mesh of 490 wavevectors, each with its number of equivalent wavevectors, its frequency, speed and lifetime, and their joint share: branch 3 at q = (0, 0, 1/5), ×2, 18 cm⁻¹, 3.2 km/s, 30 ps, 5.2%; branch 2 at q = (1/7, 0, 0), ×4, 12 cm⁻¹, 2.0 km/s, 22 ps, 3.5%; branch 1 at q = (1/7, 0, 0), ×4, 11 cm⁻¹, 1.9 km/s, 25 ps, 3.4%; branch 3 at q = (1/7, 0, 0), ×4, 17 cm⁻¹, 2.8 km/s, 10 ps, 3.2%; branch 3 at q = (1/7, 0, 1/5), ×8, 26 cm⁻¹, 3.1 km/s, 5.4 ps, 3.2%; branch 2 at q = (1/7, 0, 1/5), ×8, 16 cm⁻¹, 1.9 km/s, 12 ps, 2.8%; branch 3 at q = (1/7, 1/7, 0), ×4, 25 cm⁻¹, 2.9 km/s, 7.9 ps, 2.1%; branch 1 at q = (1/7, 0, 1/5), ×8, 14 cm⁻¹, 1.6 km/s, 12 ps, 2.1%. The modes nearest Γ also stand for the longer waves that the mesh misses, so their shares, and those of the lowest frequencies, depend on the mesh. The four-phonon rates are sampled at random, so the lifetime and share of a mode that is scattered mostly that way can be far off.", "It would be 23% higher without four-phonon scattering, the same with one isotope of each element, and the same by relaxation times. Tunnelling between modes gives 39% of it, or 0.29 W/(m K), which is left out of the shares of the heat above. Our own correction for the longest sound waves, which phono3py's mesh samples poorly, gives 8% of the conductivity. In grains of 100 nm, whose walls scatter every phonon, it is 0.68 W/(m K), or 92% as much. That includes 0.29 W/(m K) of tunnelling, which was calculated again with the walls' scattering added to the modes' widths. Of the heat in those grains, tunnelling aside, half is carried below 34 cm⁻¹ and nine tenths below 80, and the lowest three branches carry 60%. With tunnelling, the conductivity within such a grain is 0.65 W/(m K) along a, 0.65 along b and 0.73 along c. Tunnelling isn't calculated again for the mean values without four-phonon scattering and with one isotope of each element, but is held at 0.29 W/(m K).", "By the fitted force constants, the lowest optical mode at Γ is 38 cm⁻¹, with 94% of its kinetic energy on Rb (48% on Rb1 and 46% on Rb2); and the lowest mode of the waves that double the cell, at q = (1/2, 0, 1/2), is 36 cm⁻¹, with 89% of its kinetic energy on Rb (45% on Rb2 and 44% on Rb1) and 10% on Mn. Under 40 cm⁻¹ the fit can be off by tens of cm⁻¹, and can hide a weak instability. A mode can be low because its atoms are heavy, so these shares needn't show which atom is held most loosely.", "At 300 K its phonons are strongly damped. Heat then also shifts their frequencies, which is left out, and can change the value by a third or more. The widths and the four-phonon share may be too high, and the conductivity too low, since the crystal has stiff bonds, with phonons up to 1412 cm⁻¹, and where such bonds swing, as in a molecular ion, this method can overstate four-phonon scattering. Hydrogen's zero-point motion is large, and its effect on the force constants is left out. In our test, r²SCAN gave LiH 1.5 times its measured conductivity, and NaH 3 times a pressed pellet's.", "A separate calculation of its harmonic spectrum, by frozen waves, found no imaginary mode at its own wavevectors.", "The remaining notes are on the crystal's structure and ground state.", "Without a U, the gap in r²SCAN of a compound with moments on an open d shell can be several times too narrow."]}, "run_times": {"this_property": ["Drawing of randomly displaced supercells: 2 s on 4 vCPUs (AMD EPYC).", "r²SCAN single point, 70 runs (spin-polarised): from 10 s (54 atoms, 4 k-points) to 66 s (90 atoms, 12 k-points) on 16 vCPUs (AMD EPYC), summing to 28 min.", "PBEsol+U single point, 2 runs (18 atoms, spin-polarised): 10 s (3×3×3 k-mesh) and 17 s (5×5×5 k-mesh) on 4 vCPUs (AMD EPYC).", "PBEsol+U relaxation (18 atoms, 3×3×3 k-mesh, spin-polarised, 6 steps): 20 s on 4 vCPUs (AMD EPYC).", "PBEsol+U single point with band energies (18 atoms, 5×5×5 k-mesh, bands at 29 k-points, spin-polarised): 15 s on 16 vCPUs (AMD EPYC).", "PBEsol+U single point with band energies (18 atoms, 5×5×5 k-mesh, bands at 10 k-points, spin-polarised): 21 s on 4 vCPUs (AMD EPYC).", "PBEsol+U DFPT permittivity and Born charges with their ground state (18 atoms, 75 k-points, further k-points of its own for the field's response, spin-polarised): 26 s on 16 vCPUs (AMD EPYC).", "phono3py and FourPhonon, phonon Boltzmann transport with three-phonon scattering and randomly sampled four-phonon processes, after a fit of force constants to given forces (18 atoms, 490 three-phonon q-points): 4.2 min on 16 vCPUs (AMD EPYC).", "Together these used 8.8 vCPU-hours."]}}